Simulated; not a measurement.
{"formula": "AlI3", "space_group": "P2_1/c", "property": "relaxed structure and ground state", "method": {"name": "r²SCAN-L", "program": "VASP 6.6.1", "in_general": "The crystal is relaxed with density functional theory in VASP, a plane-wave PAW code, using r²SCAN-L, a meta-GGA functional that takes the density's Laplacian in place of the orbitals' kinetic energy, with spin. DFT starts from a learned potential's guess (PET-MAD or PET-OMat) where that lies near the starting structure, and from the starting structure too where the guess goes far. A few collinear magnetic orders are tried wherever a moment survives, and the relaxation keeps the starting symmetry unless such an order lowers it. All this is at 0 K, for perfectly ordered crystals, without zero-point energy, spin–orbit coupling, a Hubbard U or long-range dispersion forces. VASP gives the energies, forces and stresses, and our own optimiser moves the atoms and the cell, with the stress corrected for the finite cutoff. With moments it converges badly in VASP at these settings. In our tests on 16 small magnets a tenth of its runs failed, and only four crystals had a result after four or more hours on 16 CPUs. Four elements that it doesn't take here converged in it to energies that seem too low by over 0.1 eV per atom, and a compound could do the same.", "caveats": ["Spin–orbit coupling, which is left out, may narrow this gap. In our tests on 207 iodides, pooled over methods from PBE and r²SCAN to hybrids and G₀W₀, it took 0.2 eV off the gap in the median, and up to 0.5.", "In our tests this functional took one or more elements, which it isn't run on, to energies that seem too low by over 0.1 eV per atom. A compound could do the same."]}, "values": {"volume_Å3_per_atom": 44.34, "density_g_per_cm3": 3.82, "formation_energy_eV_per_atom": -0.737, "band_gap_eV": 3.33, "least_direct_gap_eV": 3.36, "magnetic_order": "none"}, "structure": {"cell": {"a": 9.782, "b": 6.265, "c": 12.176, "beta": 108.04}, "sites": [["Al", "4e", 0.1922, 0.0027, 0.0476], ["I", "4e", 0.0012, 0.722, 0.3855], ["I", "4e", 0.3227, 0.2548, 0.4541], ["I", "4e", 0.3274, 0.7358, 0.7063]], "relaxed_in": "r²SCAN-L", "starting_structure": "a measured one from the Crystallography Open Database", "before_relaxation": {"space_group": "P2_1/c", "cell": {"a": 9.591, "b": 6.069, "c": 11.902, "beta": 108.05}, "sites": [["Al", "4e", 0.1947, 0.0019, 0.0485], ["I", "4e", 0.0008, 0.7312, 0.3833], ["I", "4e", 0.3274, 0.2495, 0.4538], ["I", "4e", 0.3295, 0.7448, 0.7094]]}}, "measured": ["Measured at an unlisted temperature: a = 9.591 Å, b = 6.069 Å, c = 11.902 Å and β = 108.05° (Zeitschrift für Kristallographie 219, 88, 2004; COD 8104000). The relaxed volume is 7.7% larger. In the measured cell, the relaxed fractional coordinates put every atom within 0.07 Å of its measured place."], "notes_on_the_results": {"notes": ["Relaxed AlI₃: space group P2_1/c, 16 atoms in the primitive cell, 44.34 Å³ per atom, 3.82 g/cm³", "Neighbours: Al has 4 I (2 at 2.48 and 2 at 2.66 Å) [AlI₄ tetrahedron, angles 96 to 120°]. I1 has 2 Al at 2.66 Å (84° apart). I2 has 1 Al at 2.48 Å. I3 has 1 Al at 2.48 Å. The shortest Al–Al distance is 3.58 Å.", "The strongest bonds, judged by their lengths, form separate Al₂I₆ groups, and the shortest contact between those is I–I at 4.32 Å.", "Formation energy: −0.737 eV per atom, from fcc Al (space group Fm-3m) and solid I₂ (space group Cmce).", "Magnetism: no moments survive from a start with parallel spins.", "Band gap (r²SCAN-L): 3.33 eV, indirect, from a point near k = (0.44, 0.44, 0.15) to Γ. The least direct gap is 3.36 eV, at Γ. Spin–orbit coupling, which is left out, may narrow this gap. In our tests on 207 iodides, pooled over methods from PBE and r²SCAN to hybrids and G₀W₀, it took 0.2 eV off the gap in the median, and up to 0.5. Here k is in the reciprocal axes of the conventional cell."]}, "run_times": {"this_calculation": ["VASP, r²SCAN-L single point (16 atoms, 9 k-points, spin-polarised, light settings): 6.2 min on 4 vCPUs (Intel Xeon).", "The learned potential PET-OMat, finite-difference Hessian to precondition DFT's relaxation, 2 runs (16 atoms): 9 to 14 s each on 4 vCPUs.", "VASP, r²SCAN-L relaxation, 2 runs (16 atoms): 17 min (36 k-points, 3 steps) and 39 min (9 k-points, 4 steps) on 16 vCPUs (AMD EPYC).", "VASP, r²SCAN-L single point with band energies (16 atoms, 18 k-points, bands at 100 k-points): 14 min on 16 vCPUs (AMD EPYC).", "Together these used 19 vCPU-hours."]}}